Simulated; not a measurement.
{"formula": "RbAg2AuSe2", "space_group": "Pnnm", "property": "Bader charges", "method": {"name": "r²SCAN+rVV10, with Bader's analysis of the density", "program": "our DFT code", "known_error": "In our tests on over 100 crystals, our DFT code's and VASP's mean charges of an element differed by 0.01 e in the median, and by about 0.3 e at most, in perchlorates, where our DFT code's match a calculation with all the electrons."}, "notes": ["A Bader charge is not an oxidation state: in a salt it's usually smaller, and in an alloy it also counts how the atoms share the space.", "Our own script averages the atoms' charges, and gives any maximum of the density on a bond between two like atoms of a non-metal or metalloid to those atoms.", "The values leave out spin–orbit coupling.", "The remaining notes are on the crystal's structure and ground state.", "r²SCAN+rVV10 puts Cu's and Ag's filled d levels too high, so such a compound's gap is typically 0.6 to 1.1 eV too narrow, and can close."], "values": {"mean_charges_e": {"Rb": 0.8, "Ag": 0.29, "Au": -0.12, "Se": -0.63}, "mean_basin_volumes_Å3": {"Rb": 27.1, "Ag": 22.7, "Au": 27.8, "Se": 30.1}}, "structure": {"cell": {"a": 7.28, "b": 9.534, "c": 4.623}, "sites": [["Rb", "2a", 0, 0, 0], ["Ag", "4g", 0.4381, 0.1763, 0], ["Au", "2c", 0, 0.5, 0], ["Se", "4g", 0.2315, 0.6882, 0]], "relaxed_in": "r²SCAN+rVV10", "starting_structure": "a calculated one from the Alexandria database"}, "ground_state": {"method": "r²SCAN+rVV10", "program": "our DFT code", "energy_above_hull_meV_per_atom": 59, "magnetic_order": "none"}, "run_times": {"this_property": ["Our DFT code, r²SCAN+rVV10 single point with Bader charges (12 atoms, 120 k-points): 34 s on 4 vCPUs (Intel Xeon)."]}}